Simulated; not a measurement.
{"formula": "YS", "space_group": "Fm-3m", "property": "sound speeds, the Debye temperature, and rough estimates of the thermal conductivity", "method": {"name": "Christoffel's equation for sound, starting from the crystal as relaxed in optB86b-vdW", "program": "VASP 6.6.1", "run_in": "optB86b-vdW", "by_quantity": ["Debye temperature, longitudinal speed of sound, transverse speed of sound: optB86b-vdW, from the elastic constants"], "in_general": "The elastic constants, from strained cells in the ground state's own method, give the speeds and the Debye temperature. Cahill's model gives the conductivity of a glass, and Slack's formula a rough one for the crystal, with no scattering calculated and the anharmonicity guessed from Poisson's ratio. In our test on 51 measured crystals, with r²SCAN's elastic constants, Slack's was typically off by a factor of 2.6, either way. The ground state's own program gives the stresses. Our own scripts fit the elastic constants to them, and apply the published formulas."}, "values": {"longitudinal_sound_speed_of_a_polycrystal_in_km/s": 5.79, "shear_sound_speed_of_a_polycrystal_in_km/s": 3.08, "Debye_mean_of_the_sound_speeds_in_km/s": 3.2, "highest_sound_speed_in_any_direction_in_km/s": 7.22, "lowest_sound_speed_in_any_direction_in_km/s": 2.16, "acoustic_impedance_of_a_polycrystal_in_MRayl": 28.0, "Debye_temperature_from_the_elastic_constants_in_K": 347, "least_lattice_thermal_conductivity_at_300_K_by_Cahill's_model_in_W/(m_K)": 0.79, "lattice_thermal_conductivity_at_300_K_by_Slack's_formula_in_W/(m_K)": null}, "structure": {"cell": {"a": 5.497}, "sites": [["Y", "4a", 0, 0, 0], ["S", "4b", 0.5, 0.5, 0.5]], "relaxed_in": "optB86b-vdW", "starting_structure": "a measured one from the Crystallography Open Database"}, "notes_on_the_results": {"notes": ["Sound, from the elastic constants by VASP's optB86b-vdW: in a polycrystal 5.79 km/s lengthwise and 3.08 in shear, from a bulk modulus of 101 GPa, a shear modulus of 46.0 GPa and a density of 4.84 g/cm³. Its acoustic impedance is 28.0 MRayl.", "The three waves' speeds in km/s are 7.22, 2.16 and 2.16 along a. Over all directions they range from 2.16 to 7.22.", "Debye temperature: 347 K, from a mean speed of 3.20 km/s, which is over the single crystal's directions and weights the slowest waves most.", "Cahill's model gives 0.79 W/(m K) at 300 K for the conductivity that its lattice would have as a glass, which is roughly the least that it could have.", "In optB86b-vdW it is a metal, whose electrons carry and scatter heat, so Slack's estimate is left out."]}, "run_times": {"this_calculation": ["The learned potential PET-OMat, finite-difference Hessian to precondition DFT's relaxation, 2 runs (2 atoms): 1 s each on 4 vCPUs (AMD EPYC).", "VASP, optB86b-vdW relaxation in a fixed cell for the elastic constants, 2 runs (2 atoms, 21×21×21 k-mesh, 1 step): 1.7 to 1.8 min each on 16 vCPUs (AMD EPYC).", "Together these used 57 vCPU-minutes."]}}